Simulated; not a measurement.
{"subject": "A step of wet etching: the Si–Ge bond of Si(OH)₃–GeH₃, attacked in water by peracetic acid with HF, as an oxidant, with 3 further water molecules", "context": "The cluster is a free molecule that stands for one site of SiGe, with no lattice to hold it. The etchant is met in mixtures of HF, H₂O₂ and acetic acid. Clusters and etchants are crossed systematically, so this needn't be a workable etch, and one step's rate isn't a film's etch rate.", "cluster_smiles": "O[Si:1](O)(O)[GeH3:2]", "etchant_smiles": "[OH:3][O:4]C(C)=O.F", "numbered_atoms": "1 is the centre, 2 leaves it, and 3 or an atom like it attacks, and parts from 4. Protons on N, O, S and halogens are free to move, so the names are of the starting forms.", "total_charge": 0, "method": {"search": "A learned potential (OrbMol-v2), with a correction for the solvent that we fitted to DFT, searched at random for the complexes, intermediates and saddles, with protons passing directly or by way of the other molecules. It kept only paths on which the named etchant breaks the named bond, though a water may bind the centre too, and which leave the cluster's other bonds whole. So an attack by another of the molecules, on another bond or on a capping group may be faster. Most of that search ran on a quicker network that we taught to copy the potential, which then refined the lowest. All structures are closed shells, so no path by way of radicals, or of the solid's own electrons and holes, was searched.", "structures_and_vibrations": "B3LYP-D4 in PySCF, in a C-PCM continuum of water with SMD's radii (but at least 2 Å for metals), then converged the lowest candidates, followed each saddle downhill to both its ends by relaxations in short steps, and gave the vibrations, by differences of its forces. Its basis is def2-SVP on H to F, and def2-TZVP on heavier atoms without the main groups' f functions, with diffuse functions on N, chalcogens and halogens. Every structure, vibration and energy here is from DFT or beyond. ", "energies": "Final energies are single points by PySCF, in the def2-TZVPD basis with density fitting, in SMD's continuum of water at 25 °C, with SMD18's radii for Br and I and at least 2 Å for each metal. Elements past Kr have def2's scalar-relativistic core potentials, and there is no other relativity, no spin–orbit coupling and no counterpoise correction. The second continuum is C-PCM, with 1.2 times the van der Waals radii (1.32 Å for H, and at least 2.4 Å for metals) and no surface tensions. The values in a vacuum are on the same structures. There most ions with two or more negative charges don't bind their last electrons, which only the basis holds in. CCSD(T) is a composite estimate of its basis limit in a vacuum, with ωB97M-V's solvation energy added: Hartree–Fock in quadruple zeta, MP2's correlation extrapolated from triple and quadruple zeta (both by PySCF), and Psi4's DLPNO-CCSD(T) less its local MP2 in triple zeta, with its normal cut-offs, but for a tight one on pairs and looser ones on triples. The bases are jun-cc-pV(n+d)Z for H, B to F and Al to Cl, cc-pwCVnZ for the d block, and aug-cc-pwCVnZ less its highest diffuse shell for the heavier p block, with core potentials from Cu on. The d block's outer cores and the heavier p block's d shells are correlated, and other cores are frozen. On 14 small reactions of ours, the local approximation was 0.014 eV (0.6% of their mean size) from canonical CCSD(T) on average, and at most 0.04 eV (3%), and bound every complex a little too weakly.", "charges_and_bond_orders": "Charges, Wiberg's bond orders (both in intrinsic atomic orbitals) and frontier levels are ωB97M-V's in SMD. Atoms are numbered by their lines in that point's own structure, and angles are in degrees.", "free_energies": "A free energy adds to each method's energy the zero-point and thermal terms of a rigid rotor and harmonic oscillator, with Grimme's free-rotor entropy for soft modes, at 1 mol/L. Each state is the lowest arrangement that was found for it, with no symmetry number or entropy of conformers, so values are for one bond. Changes of conformer and of hydrogen bonds, the moves of protons away from an intermediate's centre or within the reactants' and products' complexes, and a metal's uptake of water are all taken to be fast.", "barriers_and_rates": "The barrier is the largest rise in free energy along the path, from the separate reactants, their complex, or any intermediate that is reached before that rise's top. B3LYP-D4, with estimated thermal terms, judges which minima off the path are so reached. But where such a minimum seemed deep enough to raise the barrier, and its way in lay within about 30 kJ/mol of that top, ωB97M-V at 25 °C settles it for all methods. Every method's barrier is along the path that is lowest by ωB97M-V, which needn't be its own lowest. Rates are Eyring's, with no tunnelling or recrossing. The continuum is that of pure water at 25 °C at every temperature, which is a rough stand-in for a hot or concentrated bath, and its own entropy is counted in the energy. Bringing molecules together costs a gas's entropy here, so a barrier from the separate reactants probably grows too fast with temperature, by roughly 15 kJ/mol in 100 K, and these rates give no reliable activation energy."}, "known_errors": "These calculations missed their check against measurements, in every method. On 31 measured rates of molecules in water, ωB97M-V's barriers are 13 kJ/mol (17%) off on average, which is over a hundredfold in rate. It orders 49 of 53 clearly different pairs of molecules' rates rightly, but its differences are about as far off as the measured ones are large. Against 19 etch rates of Si, Ge and their compounds, each taken as one site's barrier, it's 27 kJ/mol (30%) off, and orders only 16 of 21 clear pairs rightly, so it doesn't predict selectivities. Its 22 activation energies are 30 kJ/mol (51%) too low on average. No molecule tested an oxidation, fluoride's attack on Si, or any bond of Si or Ge but Si–O, and nothing tested HfO₂, ZrO₂, a low-k film or any III–V compound but AlN. For bonds of Ge, ωB97M-V rightly makes SiGe slower than Si in TMAH, but with a barrier 40 kJ/mol (46%) too high. That of Ge in H₂O₂ is 57 (83%) too high, which wrongly makes it slower than Si there, though it really etches far faster. In our oxidations by peroxides, ωB97M-V is on average 14 kJ/mol (about 12% of the barrier) above CCSD(T) at 100 highest saddles whose O–O is over 1.7 Å, by up to 49, but on average level with it at 292 shorter ones. So a barrier with a long O–O is probably too high, and its choice between two mechanisms with unlike O–O lengths is unreliable. The products' complex is the lowest oxidised form that was found, which may lie further steps beyond the last saddle. In our own tests, three new searches in place of the one, with an earlier and less thorough way of following them up, moved 102 barriers by 4 kJ/mol (6%) on average, 13 of them by over 10, and by at most 26. Converging and vibrating the structures again in a triple-zeta basis on every atom moved 21 smaller cases' barriers by 1.2 kJ/mol (1.4%) on average, and by at most 4. The forces leave out the grid's response. Adding it, on a finer grid, moved 34 structures' free energies by 0.3 kJ/mol on average (0.4% of a typical barrier), and by at most 3.", "separate_reactants": {"about": "The zero of every level is the cluster alone at 1 mol/L, and the etchant together with its waters at 1 mol/L, each in the continuum. That leaves out the coming together of C₂H₄O₃ and HF from a dilute bath, whose free energy is +7 kJ/mol by ωB97M-V at 1 mol/L, from three waters round each.", "cluster": {"centre": "Si2", "centre's_charge": 1.61, "centre's_neighbours": [{"atoms": "Si2–Ge5", "group": "GeH₃, which leaves", "length_ang": 2.386, "bond_order": 0.88, "charge": 0.12}, {"atoms": "Si2–O1", "group": "OH", "length_ang": 1.647, "bond_order": 0.74, "charge": -0.92, "hydrogen_bonds_accepted": 0, "angle_from_the_leaving_atom": 112}, {"atoms": "Si2–O3", "group": "OH", "length_ang": 1.647, "bond_order": 0.74, "charge": -0.92, "hydrogen_bonds_accepted": 0, "angle_from_the_leaving_atom": 112}, {"atoms": "Si2–O4", "group": "OH", "length_ang": 1.647, "bond_order": 0.74, "charge": -0.92, "hydrogen_bonds_accepted": 0, "angle_from_the_leaving_atom": 112}], "highest_filled_eV": -9.786, "lowest_empty_eV": 0.733}, "etchant_with_its_waters": {"molecules": "C₂H₄O₃ + HF + 3 H₂O", "highest_filled_eV": -11.069}}, "mechanism": "oxidation in several steps", "lowest_path_found": [{"point": "the reactants' complex", "molecules": "GeSiH₆O₃ + C₂H₄O₃ + HF + 3 H₂O", "free_energy_at_25_C_kJ_per_mol": {"ωB97M-V": 15.6, "PBE0-D3(BJ)": 10.3, "r²SCAN-D4": 11.8, "LC-ωPBE-D3(BJ)": 14.6, "ωB97M-V in C-PCM": 20.1}, "energy_without_thermal_terms_by_ωB97M-V_kJ_per_mol": -49.0, "centre": "Si2", "centre's_charge": 1.58, "centre's_neighbours": [{"atoms": "Si2–Ge5", "group": "GeH₃, which leaves", "length_ang": 2.383, "bond_order": 0.89, "charge": 0.12}, {"atoms": "Si2–O1", "group": "OH", "length_ang": 1.633, "bond_order": 0.78, "charge": -0.93, "hydrogen_bonds_accepted": 0, "angle_from_the_leaving_atom": 114}, {"atoms": "Si2–O3", "group": "OH", "length_ang": 1.657, "bond_order": 0.72, "charge": -0.89, "hydrogen_bonds_accepted": 1, "angle_from_the_leaving_atom": 107}, {"atoms": "Si2–O4", "group": "OH", "length_ang": 1.651, "bond_order": 0.74, "charge": -0.91, "hydrogen_bonds_accepted": 0, "angle_from_the_leaving_atom": 112}]}, {"point": "saddle 1", "what": "Between the two ends of its descents, Si2–O6 forms and H21 moves from O6 to F11.", "unstable_mode_per_cm": "148i", "that_mode_mostly_changes": ["O6–H21", "Si2–O6", "F11–H21"], "free_energy_at_25_C_kJ_per_mol": {"ωB97M-V": 68.8, "PBE0-D3(BJ)": 67.9, "r²SCAN-D4": 60.4, "LC-ωPBE-D3(BJ)": 69.1, "ωB97M-V in C-PCM": 75.8}, "energy_without_thermal_terms_by_ωB97M-V_kJ_per_mol": 3.1, "centre": "Si2", "centre's_charge": 1.55, "centre's_neighbours": [{"atoms": "Si2–Ge5", "group": "GeH₃, which leaves", "length_ang": 2.386, "bond_order": 0.88, "charge": 0.13}, {"atoms": "Si2–O1", "group": "OH", "length_ang": 1.684, "bond_order": 0.67, "charge": -0.85, "hydrogen_bonds_accepted": 1, "angle_from_the_leaving_atom": 117}, {"atoms": "Si2–O3", "group": "OH", "length_ang": 1.664, "bond_order": 0.73, "charge": -0.91, "hydrogen_bonds_accepted": 0, "angle_from_the_leaving_atom": 120}, {"atoms": "Si2–O4", "group": "OH", "length_ang": 1.701, "bond_order": 0.66, "charge": -0.94, "hydrogen_bonds_accepted": 0, "angle_from_the_leaving_atom": 100}, {"atoms": "Si2–O6", "group": "O(O)", "length_ang": 2.22, "bond_order": 0.23, "charge": -0.44, "hydrogen_bonds_accepted": 1, "angle_from_the_leaving_atom": 85}], "other_changing_bonds": [{"atoms": "O6–H21", "length_ang": 1.221, "bond_order": 0.41}, {"atoms": "F11–H21", "length_ang": 1.13, "bond_order": 0.42}]}, {"point": "intermediate 1", "what": "an adduct", "molecules": "GeSiC₂H₉O₆⁻ + HF + H₃O⁺ + 2 H₂O", "free_energy_at_25_C_kJ_per_mol": {"ωB97M-V": 60.5, "PBE0-D3(BJ)": 57.3, "r²SCAN-D4": 47.6, "LC-ωPBE-D3(BJ)": 62.2, "ωB97M-V in C-PCM": 70.7}, "energy_without_thermal_terms_by_ωB97M-V_kJ_per_mol": -4.9, "centre": "Si2", "centre's_charge": 1.57, "centre's_neighbours": [{"atoms": "Si2–Ge5", "group": "GeH₃, which leaves", "length_ang": 2.416, "bond_order": 0.81, "charge": 0.1}, {"atoms": "Si2–O1", "group": "OH", "length_ang": 1.676, "bond_order": 0.72, "charge": -0.91, "hydrogen_bonds_accepted": 0, "angle_from_the_leaving_atom": 123}, {"atoms": "Si2–O3", "group": "OH", "length_ang": 1.782, "bond_order": 0.51, "charge": -0.85, "hydrogen_bonds_accepted": 1, "angle_from_the_leaving_atom": 92}, {"atoms": "Si2–O4", "group": "OH", "length_ang": 1.699, "bond_order": 0.64, "charge": -0.85, "hydrogen_bonds_accepted": 1, "angle_from_the_leaving_atom": 119}, {"atoms": "Si2–O6", "group": "O(O)", "length_ang": 1.809, "bond_order": 0.51, "charge": -0.55, "hydrogen_bonds_accepted": 0, "angle_from_the_leaving_atom": 83}]}, {"point": "saddle 2", "what": "Between the two ends of its descents, Ge5–O6 forms, Si2–Ge5 breaks and O6–O7 breaks.", "unstable_mode_per_cm": "434i", "that_mode_mostly_changes": ["O6–O7", "Ge5–O6"], "free_energy_at_25_C_kJ_per_mol": {"ωB97M-V": 85.5, "PBE0-D3(BJ)": 73.5, "r²SCAN-D4": 44.6, "LC-ωPBE-D3(BJ)": 100.8, "ωB97M-V in C-PCM": 89.2}, "energy_without_thermal_terms_by_ωB97M-V_kJ_per_mol": 20.7, "centre": "Si2", "centre's_charge": 1.62, "centre's_neighbours": [{"atoms": "Si2–Ge5", "group": "GeH₃, which leaves", "length_ang": 2.485, "bond_order": 0.68, "charge": 0.14}, {"atoms": "Si2–O1", "group": "OH", "length_ang": 1.667, "bond_order": 0.72, "charge": -0.91, "hydrogen_bonds_accepted": 0, "angle_from_the_leaving_atom": 124}, {"atoms": "Si2–O3", "group": "OH", "length_ang": 1.697, "bond_order": 0.65, "charge": -0.85, "hydrogen_bonds_accepted": 1, "angle_from_the_leaving_atom": 122}, {"atoms": "Si2–O4", "group": "OH", "length_ang": 1.747, "bond_order": 0.56, "charge": -0.84, "hydrogen_bonds_accepted": 1, "angle_from_the_leaving_atom": 90}, {"atoms": "Si2–O6", "group": "O(O)", "length_ang": 1.75, "bond_order": 0.56, "charge": -0.53, "hydrogen_bonds_accepted": 1, "angle_from_the_leaving_atom": 74}], "other_changing_bonds": [{"atoms": "Ge5–O6", "length_ang": 2.614, "bond_order": 0.15}, {"atoms": "O6–O7", "length_ang": 1.614, "bond_order": 0.76}]}, {"point": "the products' complex", "molecules": "GeSiH₅O₃F + C₂H₄O₂ + 4 H₂O", "free_energy_at_25_C_kJ_per_mol": {"ωB97M-V": -479.6, "PBE0-D3(BJ)": -461.5, "r²SCAN-D4": -466.8, "LC-ωPBE-D3(BJ)": -472.7, "ωB97M-V in C-PCM": -472.5}, "energy_without_thermal_terms_by_ωB97M-V_kJ_per_mol": -549.1, "centre": "Si2", "centre's_charge": 1.99, "centre's_neighbours": [{"atoms": "Si2–Ge5", "group": "GeH₃(O), which leaves", "length_ang": 3.17, "bond_order": 0, "charge": 0.83}, {"atoms": "Si2–O1", "group": "OH", "length_ang": 1.619, "bond_order": 0.79, "charge": -0.94, "hydrogen_bonds_accepted": 0}, {"atoms": "Si2–O3", "group": "O(Ge)", "length_ang": 1.618, "bond_order": 0.77, "charge": -0.97, "hydrogen_bonds_accepted": 1}, {"atoms": "Si2–O4", "group": "OH", "length_ang": 1.632, "bond_order": 0.74, "charge": -0.9, "hydrogen_bonds_accepted": 1}, {"atoms": "Si2–F11", "group": "F", "length_ang": 1.607, "bond_order": 0.63, "charge": -0.58, "hydrogen_bonds_accepted": 0}]}], "barrier": {"at_25_C_kJ_per_mol": {"ωB97M-V": 85.5, "PBE0-D3(BJ)": 73.5, "r²SCAN-D4": 60.4, "LC-ωPBE-D3(BJ)": 100.8, "ωB97M-V in C-PCM": 89.2}, "range_over_the_methods_kJ_per_mol": 40.4, "that_range_as_percent_of_ωB97M-V's_barrier": 47, "by_ωB97M-V_it_runs": "from the separate reactants to saddle 2", "its_parts_by_ωB97M-V_kJ_per_mol": {"energy_in_a_vacuum": 40.2, "the_continuum": -19.4, "zero_point_energy": 8.6, "thermal_enthalpy": -2.5, "minus_T_times_entropy": 58.6}, "the_same_rise_by_the_structures'_B3LYP-D4_kJ_per_mol": 62.4}, "rates": [{"celsius": 25, "barrier_by_ωB97M-V_kJ_per_mol": 85.5, "log10_of_the_rate_per_second_with_1_mol_per_L_of_etchant_with_its_parts_together": {"ωB97M-V": -2.2, "PBE0-D3(BJ)": -0.1, "r²SCAN-D4": 2.2, "LC-ωPBE-D3(BJ)": -4.9, "ωB97M-V in C-PCM": -2.8}}, {"celsius": 80, "barrier_by_ωB97M-V_kJ_per_mol": 96.6, "log10_of_the_rate_per_second_with_1_mol_per_L_of_etchant_with_its_parts_together": {"ωB97M-V": -1.4, "PBE0-D3(BJ)": 0.3, "r²SCAN-D4": 2.1, "LC-ωPBE-D3(BJ)": -3.7, "ωB97M-V in C-PCM": -2.0}}], "net_reaction": {"about": "That bond's reaction with the neutral reagent, between separate molecules in the continuum with no explicit water, each at 1 mol/L but for water, which is pure. The path's own products may differ from these, as by taking up water. Against eight measured equilibria, ωB97M-V's net reactions are 28 kJ/mol (109%) too favourable for the four in which HF replaces a borate's OH, and 6 (47%) off on average for the rest.", "smiles": "CC(=O)OO + O[Si](O)(O)[GeH3] >> CC(=O)O + O[Si](O)(O)[O][GeH3]", "free_energy_at_25_C_kJ_per_mol": {"ωB97M-V": -473.2, "PBE0-D3(BJ)": -449.8, "r²SCAN-D4": -454.2, "LC-ωPBE-D3(BJ)": -467.8, "CCSD(T)": -477.8, "ωB97M-V in C-PCM": -468.5}, "energy_without_thermal_terms_by_ωB97M-V_kJ_per_mol": -481.9}, "starts_in_the_search": 6501, "series": ["Si–GeH₃, with OH or GeH₃ on the centre, in which what changes is the number of GeH₃ groups on the centre", "Si–GeH₃, with H or OH on the centre, in which what changes is the number of OH groups on the centre", "Si–GeH₃, with OH or F on the centre, in which what changes is the number of F groups on the centre", "M(OH)₃–M′H₃, in which what changes is the elements M and M′", "Si(OH)₃–GeH₃ with each etchant"], "structures_ang": {"the separate cluster": ["O -0.523 -1.989 -0.038", "Si 0.410 -0.636 0.072", "O 1.190 -0.722 1.519", "O 1.567 -0.769 -1.092", "Ge -0.868 1.366 -0.151", "H -1.134 -2.079 -0.785", "H 0.675 -0.618 2.335", "H 2.160 -0.019 -1.254", "H -1.792 1.560 1.068", "H -1.745 1.314 -1.419", "H 0.060 2.593 -0.255"], "the reactants' complex": ["O 0.716 0.689 -2.671", "Si 1.054 1.683 -1.421", "O 2.051 0.955 -0.317", "O 1.840 2.921 -2.181", "Ge -0.872 2.442 -0.240", "O 1.729 -0.096 2.091", "O 0.475 0.356 2.603", "C -0.561 -0.434 2.259", "C -1.817 0.009 2.937", "O -0.454 -1.385 1.506", "F 3.360 -1.272 -0.884", "O 1.344 -2.420 -0.371", "O -2.460 -1.614 -0.497", "O -0.431 -1.714 -2.271", "H 0.263 -0.181 -2.520", "H 2.660 0.238 -0.627", "H 2.190 3.644 -1.639", "H -0.493 3.161 1.070", "H -1.670 3.431 -1.115", "H -1.801 1.264 0.110", "H 1.793 0.378 1.207", "H -1.976 -0.652 3.805", "H -1.747 1.047 3.285", "H -2.659 -0.116 2.244", "H 2.469 -1.802 -0.643", "H 0.722 -2.256 -1.130", "H 0.896 -2.002 0.399", "H -1.875 -1.606 0.289", "H -2.853 -0.727 -0.510", "H -1.258 -1.689 -1.717", "H -0.635 -2.254 -3.050"], "saddle 1": ["O 0.952 0.840 1.907", "Si 0.198 1.920 0.859", "O -1.412 2.222 1.158", "O 0.930 3.303 1.529", "Ge 1.029 2.045 -1.374", "O -0.609 -0.053 0.240", "O -1.688 0.095 -0.684", "C -1.604 -0.728 -1.742", "C -2.741 -0.494 -2.688", "O -0.711 -1.539 -1.906", "F -1.566 -1.391 1.920", "O 0.368 -3.122 2.343", "O 2.047 -1.459 1.378", "O 1.923 -1.703 -1.148", "H 1.515 1.277 2.567", "H -1.569 3.076 1.590", "H 0.789 4.139 1.063", "H 2.413 1.357 -1.437", "H 1.252 3.524 -1.768", "H 0.150 1.408 -2.466", "H -1.104 -0.731 1.126", "H -3.158 -1.466 -2.989", "H -2.334 -0.002 -3.586", "H -3.521 0.140 -2.248", "H 0.969 -1.594 -1.376", "H 0.492 -3.289 3.291", "H -0.436 -2.544 2.273", "H 1.627 -0.559 1.582", "H 1.421 -2.169 1.788", "H 2.364 -0.934 -1.546", "H 2.015 -1.568 0.348"], "intermediate 1": ["O -0.990 2.844 0.195", "Si 0.091 1.815 -0.565", "O 1.200 3.174 -0.883", "O 1.274 1.073 0.405", "Ge -0.028 1.263 -2.913", "O -0.960 0.352 -0.404", "O -1.347 0.057 0.983", "C -1.859 -1.165 1.122", "C -2.346 -1.392 2.524", "O -1.942 -1.980 0.215", "F 3.454 3.001 -1.773", "O 0.962 -2.463 2.532", "O 1.755 -1.429 0.293", "O 0.188 -2.412 -1.479", "H -1.826 2.433 0.460", "H 0.773 3.980 -1.211", "H 2.061 1.608 0.590", "H 1.397 0.965 -3.445", "H -0.535 2.482 -3.724", "H -0.906 0.060 -3.336", "H 2.514 3.069 -1.416", "H -1.929 -0.661 3.227", "H -2.085 -2.415 2.829", "H -3.444 -1.302 2.519", "H -0.661 -2.196 -1.027", "H 0.193 -3.040 2.396", "H 1.437 -1.839 1.170", "H 1.567 -0.420 0.341", "H 0.642 -1.764 3.125", "H 0.185 -1.881 -2.292", "H 1.165 -1.819 -0.458"], "saddle 2": ["O -0.543 2.483 0.821", "Si 0.385 1.670 -0.301", "O 1.727 0.880 0.372", "O 1.224 3.149 -0.702", "Ge -0.255 1.388 -2.685", "O -0.577 0.210 -0.373", "O -0.783 -0.484 1.069", "C -1.795 -1.331 1.107", "C -2.765 -1.385 -0.031", "O -1.867 -2.047 2.110", "F 1.471 5.176 0.647", "O 0.812 -2.373 2.909", "O 2.044 -1.634 0.773", "O 0.608 -2.183 -1.288", "H -1.219 1.940 1.251", "H 2.507 1.433 0.529", "H 1.889 3.101 -1.405", "H 0.995 1.736 -3.535", "H -1.323 2.468 -2.991", "H -0.800 0.047 -3.217", "H 1.367 4.345 0.108", "H -3.122 -0.375 -0.277", "H -3.601 -2.042 0.233", "H -2.253 -1.775 -0.924", "H 0.091 -1.354 -1.181", "H 0.968 -3.305 3.130", "H 1.558 -1.934 1.628", "H 1.946 -0.618 0.685", "H -0.157 -2.297 2.745", "H -0.038 -2.899 -1.186", "H 1.508 -1.992 -0.023"], "the products' complex": ["O -0.383 1.333 -2.910", "Si 0.067 -0.014 -2.132", "O -1.079 -0.577 -1.138", "O 1.489 0.133 -1.344", "Ge -2.854 -0.129 -0.906", "O -0.171 3.449 -1.316", "O -0.583 2.339 1.173", "C -0.163 1.281 1.634", "C -0.946 0.436 2.596", "O 1.032 0.839 1.272", "F 0.351 -1.104 -3.277", "O -0.501 -2.685 0.610", "O 3.235 -1.870 -0.409", "O 1.654 -1.556 1.848", "H -0.322 2.179 -2.378", "H -0.220 3.085 -0.400", "H 1.436 0.526 -0.444", "H -3.557 -0.518 -2.212", "H -3.272 -0.983 0.291", "H -2.881 1.377 -0.630", "H 0.707 3.856 -1.380", "H -1.852 0.963 2.915", "H -1.225 -0.503 2.092", "H -0.326 0.172 3.466", "H 0.871 -2.039 1.478", "H -0.697 -1.982 -0.048", "H -0.267 -3.465 0.084", "H 2.703 -1.195 -0.881", "H 4.143 -1.532 -0.428", "H 2.349 -1.700 1.162", "H 1.262 -0.117 1.609"]}, "run_times": ["search by a learned potential (OrbMol-v2) plus a model of solvation (31 atoms): 943 s on 32 vCPUs (AMD EPYC).", "convergence of saddles, with the descents to their ends, by B3LYP-D4 in C-PCM water, in PySCF, 3 runs (31 atoms): 892 to 1,217 s each on 16 vCPUs (AMD EPYC).", "relaxation of the lowest candidates by B3LYP-D4 in C-PCM water, in PySCF, 5 runs (31 atoms): 78 to 885 s each on 16 vCPUs (AMD EPYC, Intel Xeon).", "vibrations by B3LYP-D4 in C-PCM water, in PySCF, 6 runs (31 atoms): 706 to 1,584 s each on 32 vCPUs (AMD EPYC, Intel Xeon).", "def2-TZVPD single points in PySCF, in four functionals in SMD water, and in ωB97M-V also in C-PCM and a vacuum, 8 runs (31 atoms): 959 to 2,148 s each on 8 vCPUs (AMD EPYC, Intel Xeon).", "search by a learned potential (OrbMol-v2) plus a model of solvation, 3 runs (11 to 20 atoms): 26 to 1,059 s each on 16 vCPUs (AMD EPYC, Intel Xeon).", "relaxation of the lowest candidates by B3LYP-D4 in C-PCM water, in PySCF, 5 runs (8 to 20 atoms): 30 to 468 s each on 4 vCPUs (AMD EPYC).", "vibrations by B3LYP-D4 in C-PCM water, in PySCF, 4 runs (8 to 12 atoms): 50 to 251 s each on 4 vCPUs (AMD EPYC, Intel Xeon).", "vibrations by B3LYP-D4 in C-PCM water, in PySCF (20 atoms): 291 s on 16 vCPUs (AMD EPYC).", "search by a learned potential (OrbMol-v2) plus a model of solvation, 2 runs (8 to 9 atoms): 22 to 279 s each on 4 vCPUs (AMD EPYC).", "def2-TZVPD single points in PySCF, in four functionals in SMD water, and in ωB97M-V also in C-PCM and a vacuum, 5 runs (8 to 20 atoms): 44 to 372 s each on 4 vCPUs (AMD EPYC)."]}